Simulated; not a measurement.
{"stack_from_the_bottom_up": "W(110) | Ir(111)", "subject": "The electrical resistance and the adhesion of a clean, sharp join of two conductors, as at the floor of a via in a chip's wiring.", "series": ["Sharp joins with W(110) (what changes is the other conductor, and with it the match of the lattices)", "Sharp joins with Ir(111) (what changes is the other conductor, and with it the match of the lattices)"], "method": {"structure": "Plane-wave PAW r²SCAN in our DFT code, at 0 K, with a smooth cutoff centred on 570 eV and no spin–orbit coupling. The slab has 145 atoms and 98 Å², with vacuum beyond it and a dipole correction. Its crystals share one plane lattice, at which each bulk was relaxed along the normal. Each lead's outer planes keep that bulk's spacing, and the upper ones move as one block. The rest was relaxed with 10 k-points in the plane and 0.2 eV of Gaussian smearing, without spin.", "search": "The learned potentials PET-MAD-XS and PET-MAD proposed forms, in 360 relaxations and short anneals. Those varied each crystal's translation and twin, and the number of each lead's atoms at its face (by whole formula units), which come from or go to its bulk. 2 of 2 independent searches ended within 0.01 J/m² of PET-MAD's lowest. r²SCAN relaxed 5 forms, and the lowest that kept both leads' crystals whole is given. The faces, their terminations and orientation, and the repeat were chosen, and not searched. The interfaces were kept sharp, so mixing and reaction weren't tried.", "resistance": "Landauer transmission at zero bias between two semi-infinite perfect crystals, from plane-wave PAW DFT in our DFT code, in r²SCAN, PBEsol, LAK (the meta-GGA of Lebeda, Aschebrock and Kümmel) and PBEsol+SOC (with spin–orbit coupling), all on one structure. The junction's potential comes from a slab of 290 atoms, with about 15 Å or more of each crystal, k-points that span 38 Å or more, a Gaussian smearing of 0.1 eV and no search for lower electronic states. Each crystal's potential comes from a bulk run of its own. The plane waves fade out smoothly around 570 eV in r²SCAN, 330 eV in PBEsol, 570 eV in LAK and 330 eV in PBEsol+SOC. The conductance per area, G, is averaged over the electrons' energies at 300 K, with the atoms at rest, and is summed over 50 inequivalent k-points in r²SCAN, on a fixed mesh of 12×8. With G₁ and G₂ the perfect crystals' ballistic conductances, the specific resistance is 1/G − (1/G₁ + 1/G₂)/2, a formula that takes the arriving electrons' directions to be randomised. 1 fΩ m² is 10⁻¹⁵ Ω m².", "adhesion": "The work of adhesion parts two materials. A bare lead is left with a perfect, pure face, for which any atoms come from or go to its bulk. Each half keeps the stack's plane lattice, and was shaken and relaxed by r²SCAN, with no search for reconstructions. The energies are single points with 18 k-points and 0.15 eV of smearing, extrapolated to none, each with a search for lower electronic states, which tries other magnetic orders in r²SCAN only. PBEsol and RPBE use r²SCAN's structures, scaled evenly to their own mean volume of the two leads."}, "checks_and_errors": {"resistance": "This method missed its lab check. On sharp joins of 27 pairs of elemental metals, the main method differed from the resistances measured in cold, mostly sputtered multilayers by a factor of 1.8 on average, with 16 too high, and several off by over threefold. A magnet counted by a quarter of the sum of its two spins' resistances. Without the 4 pairs that mix most in those samples the mean factor was 1.6. Where two pairs' measurements differ by over 75%, it ordered them rightly 83% of the time. Through a layer of h-BN it was many orders of magnitude under the one measurement, whose transferred sheet may not have been in clean contact. We found no usable measurement for a conducting liner, a residue or a compound's join. As a second code, SIESTA with TBtrans repeated 88 of our smaller junctions in PBEsol, on the same structures and by the same formula. Of those, 53 had a liner or residue, and 81 were drawn at random. It gave no result on 2 more. It hadn't finished 2 more. Our DFT code's whole resistance differed from SIESTA's by a median 1.9%, and by at most 17%.", "adhesion": "Works of adhesion missed our lab check, on 12 similar pairs, nearly all with Cu. Clean cells at 0 K differed from the measurements, most of which were made hot, by 99% of their size on average (10 too high).", "our_tests_of_these_stacks": "In 12 stacks, longer leads with refined k-points moved the resistance by under 4%, but by 9% through graphene. In eight, denser k-points moved the work by under 1%. Relaxing 4 Å more of each lead moved the work by up to 3%, and the resistance by up to 4% in six joins and by 5, 9 and 21% through three crystalline films. In 12 joins drawn at random, a search of twice the effort from another seed found a form over 0.01 J/m² lower once, by 0.02 J/m². Another orientation can change both values far more.", "limits": "A real join is often rough, mixed or contaminated. A small repeat has no widely spaced misfit dislocations, and fixes the crystals' orientation and strain."}, "layers_in_r²SCAN": {"lower W": {"crystal": "bcc", "surface_cells": 14, "principal_strains_in_the_plane_percent": [-0.4, -1.4], "strain_along_the_normal_percent": 0.7}, "upper Ir": {"crystal": "fcc", "surface_cells": 15, "principal_strains_in_the_plane_percent": [1.4, 0.4], "strain_along_the_normal_percent": -0.4, "least_angle_between_its_closest_rows_and_those_of_the_crystal_below_deg": 11}, "atoms_added_to_the_lower_and_the_upper_lead's_perfect_face": [0, 0]}, "resistance": {"by_method": {"r²SCAN": {"specific_resistance_fOhm_m2": 1.44, "conductance_per_fOhm_m2": 0.4329, "perfect_crystal's_ballistic_conductance_per_fOhm_m2": {"lower W": 0.823, "upper Ir": 1.88}, "percent_of_channels_reflected": {"lower W": 47.4, "upper Ir": 76.9}, "percent_that_must_reflect_for_want_of_a_channel_at_the_same_wavevector_of_this_cell": {"lower W": 0.0, "upper Ir": 56.0}, "change_in_the_resistance_on_every_other_k_point_percent": 0.4}, "PBEsol": {"specific_resistance_fOhm_m2": 1.3, "conductance_per_fOhm_m2": 0.4704, "perfect_crystal's_ballistic_conductance_per_fOhm_m2": {"lower W": 0.89, "upper Ir": 1.9}, "percent_of_channels_reflected": {"lower W": 47.1, "upper Ir": 75.2}, "percent_that_must_reflect_for_want_of_a_channel_at_the_same_wavevector_of_this_cell": {"lower W": 0.0, "upper Ir": 53.0}, "change_in_the_resistance_on_every_other_k_point_percent": -0.5}, "LAK": {"specific_resistance_fOhm_m2": 1.6, "conductance_per_fOhm_m2": 0.3892, "perfect_crystal's_ballistic_conductance_per_fOhm_m2": {"lower W": 0.718, "upper Ir": 1.84}, "percent_of_channels_reflected": {"lower W": 45.8, "upper Ir": 78.9}, "percent_that_must_reflect_for_want_of_a_channel_at_the_same_wavevector_of_this_cell": {"lower W": 0.0, "upper Ir": 61.0}, "change_in_the_resistance_on_every_other_k_point_percent": 0.1}, "PBEsol+SOC": {"specific_resistance_fOhm_m2": 1.49, "conductance_per_fOhm_m2": 0.4134, "perfect_crystal's_ballistic_conductance_per_fOhm_m2": {"lower W": 0.767, "upper Ir": 1.79}, "percent_of_channels_reflected": {"lower W": 46.1, "upper Ir": 76.9}, "percent_that_must_reflect_for_want_of_a_channel_at_the_same_wavevector_of_this_cell": {"lower W": 0.0, "upper Ir": 57.0}, "change_in_the_resistance_on_every_other_k_point_percent": -0.6}}, "range_across_methods_as_percent_of_their_mean": 20.7, "what_it_adds_to_a_via_of_10_by_10_nm_in_r²SCAN_ohm": 14.4, "specific_resistance_if_the_join_scattered_every_electron_at_random_from_r²SCAN's_leads_fOhm_m2": 0.874}, "adhesion": {"lower W | upper Ir": {"work_of_adhesion_J_m2": {"r²SCAN": 5.54, "PBEsol": 5.75, "RPBE": 4.75}, "work_functions_of_the_parted_faces_in_r²SCAN_eV": {"lower half": 4.91, "upper half": 5.55}}}, "with_copper_for_comparison": {"Cu(111) | W(110)": {"specific_resistance_fOhm_m2": {"r²SCAN": 3.02, "PBEsol": 2.52, "LAK": 4.1, "PBEsol+SOC": 2.96}, "work_of_adhesion_J_m2": {"r²SCAN": 3.84, "PBEsol": 4.06, "RPBE": 3.1}}, "Cu(111) | Ir(111)": {"specific_resistance_fOhm_m2": {"r²SCAN": 0.486, "PBEsol": 0.488, "LAK": 0.503, "PBEsol+SOC": 0.496}, "work_of_adhesion_J_m2": {"r²SCAN": 3.39, "PBEsol": 3.57, "RPBE": 2.62}}}, "bonds_and_charges_in_r²SCAN": {"lower W | upper Ir": {"spacing_of_the_two_first_layers_A": 2.28, "their_ranges_of_heights_A": [0.12, 0.24], "pairs_of_the_two_materials": {"W-Ir": {"shortest_A": 2.48, "within_3.43_A": {"per_nm2": 44.0, "mean_A": 2.84}}}, "atoms_at_the_interface": {"lower W": {"W": {"atoms": 14, "mean_bader_charge_e": 0.34}}, "upper Ir": {"Ir": {"atoms": 15, "mean_bader_charge_e": -0.33}}}}, "the leads' deeper relaxed planes": {"lower W": {"W": {"atoms": 28, "mean_bader_charge_e": 0.02}}, "upper Ir": {"Ir": {"atoms": 30, "mean_bader_charge_e": 0.0}}}, "net_bader_charge_e_per_nm2": {"lower W": 5.2, "upper Ir": -5.2}}, "structure": {"about": "The relaxed slab. Its first 28 atoms and its next 30 are perfect crystal, which the lower and the upper lead continue.", "cell_A": [[8.1948, 0.0, 0.0], [1.442, 11.9238, 0.0], [0.0, 0.0, 34.0]], "atoms_A": [["W", 6.059, 1.703, 8.757], ["W", 6.954, 4.259, 8.757], ["W", 7.848, 6.814, 8.757], ["W", 8.743, 9.369, 8.757], ["W", 0.0, 0.0, 8.757], ["W", 0.894, 2.555, 8.757], ["W", 1.789, 5.11, 8.757], ["W", 2.683, 7.665, 8.757], ["W", 3.577, 10.22, 8.757], ["W", 3.03, 0.852, 8.757], ["W", 3.924, 3.407, 8.757], ["W", 4.818, 5.962, 8.757], ["W", 5.713, 8.517, 8.757], ["W", 6.607, 11.072, 8.757], ["W", 7.574, 2.129, 6.5], ["W", 8.469, 4.684, 6.5], ["W", 1.168, 7.239, 6.5], ["W", 2.063, 9.795, 6.5], ["W", 1.515, 0.426, 6.5], ["W", 2.409, 2.981, 6.5], ["W", 3.304, 5.536, 6.5], ["W", 4.198, 8.091, 6.5], ["W", 5.092, 10.646, 6.5], ["W", 4.545, 1.278, 6.5], ["W", 5.439, 3.833, 6.5], ["W", 6.333, 6.388, 6.5], ["W", 7.228, 8.943, 6.5], ["W", 8.122, 11.498, 6.5], ["Ir", 2.239, 11.886, 24.464], ["Ir", 7.702, 11.886, 24.464], ["Ir", 4.971, 11.886, 24.464], ["Ir", 2.178, 2.347, 24.464], ["Ir", 7.642, 2.347, 24.464], ["Ir", 4.91, 2.347, 24.464], ["Ir", 3.559, 4.732, 24.464], ["Ir", 0.828, 4.732, 24.464], ["Ir", 6.291, 4.732, 24.464], ["Ir", 4.94, 7.117, 24.464], ["Ir", 2.209, 7.117, 24.464], ["Ir", 7.672, 7.117, 24.464], ["Ir", 6.321, 9.502, 24.464], ["Ir", 3.59, 9.502, 24.464], ["Ir", 9.053, 9.502, 24.464], ["Ir", 2.166, 0.761, 26.674], ["Ir", 7.629, 0.761, 26.674], ["Ir", 4.897, 0.761, 26.674], ["Ir", 3.547, 3.146, 26.674], ["Ir", 0.815, 3.146, 26.674], ["Ir", 6.278, 3.146, 26.674], ["Ir", 4.928, 5.53, 26.674], ["Ir", 2.196, 5.53, 26.674], ["Ir", 7.659, 5.53, 26.674], ["Ir", 6.309, 7.915, 26.674], ["Ir", 3.577, 7.915, 26.674], ["Ir", 9.04, 7.915, 26.674], ["Ir", 7.69, 10.3, 26.674], ["Ir", 4.958, 10.3, 26.674], ["Ir", 2.227, 10.3, 26.674], ["W", 1.673, 0.521, 15.541], ["W", 2.418, 3.092, 15.545], ["W", 3.234, 5.61, 15.485], ["W", 4.158, 8.074, 15.532], ["W", 5.129, 10.559, 15.566], ["W", 4.593, 1.183, 15.597], ["W", 5.337, 3.806, 15.57], ["W", 6.263, 6.383, 15.532], ["W", 7.262, 8.923, 15.523], ["W", 8.222, 11.452, 15.501], ["W", 7.565, 2.08, 15.481], ["W", 8.312, 4.655, 15.532], ["W", 1.115, 7.259, 15.524], ["W", 2.147, 9.846, 15.523], ["W", 3.06, 0.856, 13.273], ["W", 3.915, 3.404, 13.27], ["W", 4.789, 5.957, 13.261], ["W", 5.712, 8.507, 13.266], ["W", 6.632, 11.058, 13.274], ["W", 6.056, 1.691, 13.271], ["W", 6.919, 4.252, 13.26], ["W", 7.824, 6.809, 13.259], ["W", 8.758, 9.361, 13.254], ["W", 0.037, -0.006, 13.262], ["W", 0.895, 2.561, 13.278], ["W", 1.755, 5.126, 13.273], ["W", 2.67, 7.691, 13.255], ["W", 3.604, 10.233, 13.263], ["W", 4.549, 1.274, 11.019], ["W", 5.432, 3.829, 11.017], ["W", 6.328, 6.386, 11.012], ["W", 7.228, 8.942, 11.012], ["W", 8.126, 11.496, 11.018], ["W", 7.575, 2.126, 11.023], ["W", 8.461, 4.681, 11.014], ["W", 1.163, 7.237, 11.008], ["W", 2.068, 9.798, 11.007], ["W", 1.523, 0.431, 11.015], ["W", 2.407, 2.985, 11.022], ["W", 3.296, 5.538, 11.018], ["W", 4.197, 8.091, 11.014], ["W", 5.098, 10.645, 11.017], ["Ir", 6.291, 9.506, 17.844], ["Ir", 3.612, 9.53, 17.75], ["Ir", 8.973, 9.446, 17.693], ["Ir", 6.17, 0.023, 17.883], ["Ir", 3.481, 0.008, 17.799], ["Ir", 2.086, 11.818, 17.762], ["Ir", 7.657, 2.398, 17.937], ["Ir", 4.946, 2.388, 17.879], ["Ir", 2.118, 2.254, 17.896], ["Ir", 0.977, 4.701, 17.858], ["Ir", 6.371, 4.744, 17.778], ["Ir", 3.653, 4.647, 17.813], ["Ir", 2.345, 7.09, 17.766], ["Ir", 7.699, 7.089, 17.699], ["Ir", 5.013, 7.062, 17.819], ["Ir", 7.675, 10.294, 20.036], ["Ir", 4.937, 10.303, 20.085], ["Ir", 2.218, 10.28, 20.042], ["Ir", 7.609, 0.747, 20.072], ["Ir", 4.868, 0.753, 20.116], ["Ir", 2.141, 0.712, 20.093], ["Ir", 0.847, 3.15, 20.098], ["Ir", 6.304, 3.146, 20.118], ["Ir", 3.555, 3.106, 20.081], ["Ir", 2.254, 5.551, 20.069], ["Ir", 7.718, 5.528, 20.051], ["Ir", 4.965, 5.511, 20.062], ["Ir", 3.59, 7.932, 20.061], ["Ir", 9.066, 7.907, 20.019], ["Ir", 6.317, 7.902, 20.039], ["Ir", 9.052, 11.08, 22.271], ["Ir", 6.33, 11.084, 22.284], ["Ir", 3.58, 11.075, 22.288], ["Ir", 0.797, 1.547, 22.286], ["Ir", 6.265, 1.551, 22.293], ["Ir", 3.52, 1.546, 22.295], ["Ir", 2.203, 3.944, 22.285], ["Ir", 7.665, 3.947, 22.289], ["Ir", 4.924, 3.936, 22.287], ["Ir", 3.598, 6.328, 22.274], ["Ir", 0.859, 6.329, 22.268], ["Ir", 6.321, 6.32, 22.269], ["Ir", 4.965, 8.706, 22.273], ["Ir", 2.219, 8.703, 22.267], ["Ir", 7.691, 8.7, 22.257]]}, "run_times": ["r²SCAN relaxation of a bulk crystal, in our DFT code, 2 runs (1 atoms): 6 s each on 8 vCPUs (AMD EPYC).", "r²SCAN relaxation of the bulk crystals on their common plane lattice, in our DFT code (1 atoms): 99 s on 8 vCPUs (AMD EPYC).", "search for the stack's forms with the learned potentials PET-MAD-XS and PET-MAD, 2 runs (145 atoms): 572 to 774 s each on 16 vCPUs (AMD EPYC, Intel Xeon).", "r²SCAN relaxation of the stack, in our DFT code, 5 runs (143 to 145 atoms): 44 to 67 s each on one H200.", "r²SCAN single point of a strained bulk crystal, in our DFT code, 2 runs (1 atoms): 55 to 95 s each on 8 vCPUs (AMD EPYC).", "r²SCAN single point, in our DFT code, 3 runs (70 to 145 atoms): 46 to 107 s each on one H200.", "r²SCAN relaxation of one of the parted halves, in our DFT code, 2 runs (70 to 75 atoms): 10 to 19 s each on one H200.", "PBEsol relaxation of a bulk crystal, in our DFT code, 2 runs (1 atoms): 5 s each on 8 vCPUs (AMD EPYC).", "PBEsol single point, in our DFT code, 3 runs (70 to 145 atoms): 22 to 49 s each on one H200.", "RPBE relaxation of a bulk crystal, in our DFT code, 2 runs (1 atoms): 5 s each on 8 vCPUs (AMD EPYC).", "RPBE single point, in our DFT code, 3 runs (70 to 145 atoms): 23 to 53 s each on one H200.", "r²SCAN transmission in our DFT code (290 atoms): 232 s on one H200.", "PBEsol transmission in our DFT code (290 atoms): 129 s on one H200.", "LAK transmission in our DFT code (290 atoms): 244 s on one H200.", "PBEsol+SOC transmission in our DFT code (290 atoms): 752 s on one H200."]}